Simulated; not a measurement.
{"formula": "C18H12Dy2O14", "space_group": "P-1", "property": "band gap", "method": {"name": "HSE06, without phonons or spin–orbit coupling", "program": "our DFT code"}, "notes": ["Real 4f levels can lie within the gap, and absorb light below it.", "Coordinates of k are in the reciprocal axes of the conventional cell.", "The remaining notes are on the crystal's structure and ground state.", "Dy is calculated as trivalent, with its 4f electrons held in the core, so their moment and levels are left out. Its PAW file is pslibrary's, regenerated with an added f projector that was set by agreement with VASP."], "structure": {"cell": {"a": 7.028, "b": 7.487, "c": 10.1, "alpha": 75.06, "beta": 72.07, "gamma": 87.9}, "sites": [["Dy", "2i", 0.1862, 0.2844, 0.487], ["H", "2i", 0.2243, 0.4154, 0.1509], ["H", "2i", 0.1895, 0.8028, 0.0857], ["H", "2i", 0.3384, 0.3924, 0.8994], ["H", "2i", 0.2774, 0.6619, 0.3271], ["H", "2i", 0.4387, 0.8069, 0.8494], ["H", "2i", 0.4922, 0.5869, 0.3286], ["C", "2i", 0.0651, 0.4893, 0.8575], ["C", "2i", 0.126, 0.4508, 0.0851], ["C", "2i", 0.1296, 0.464, 0.7095], ["C", "2i", 0.1905, 0.4395, 0.9436], ["C", "2i", 0.2124, 0.9886, 0.2761], ["C", "2i", 0.3264, 0.8879, 0.0478], ["C", "2i", 0.3602, 0.9971, 0.1322], ["C", "2i", 0.419, 0.9286, 0.5569], ["C", "2i", 0.4655, 0.89, 0.916], ["O", "2i", 0.0354, 0.5326, 0.6205], ["O", "2i", 0.1142, 0.8358, 0.3437], ["O", "2i", 0.1961, 0.1278, 0.3246], ["O", "2i", 0.25, 0.9878, 0.6053], ["O", "2i", 0.2719, 0.3587, 0.675], ["O", "2i", 0.3578, 0.5517, 0.3309], ["O", "2i", 0.4722, 0.7655, 0.5908]], "relaxed_in": "r²SCAN+rVV10", "starting_structure": "a measured one from the Crystallography Open Database"}, "values": {"band_gap_eV": 4.32, "gap_type": "direct", "valence_top_at": "zone-boundary point k = (0.5, −0.5, 0)", "conduction_bottom_at": "zone-boundary point k = (0.5, −0.5, 0)", "least_direct_gap_eV": 4.32}, "ground_state": {"method": "r²SCAN+rVV10", "program": "our DFT code", "energy_above_hull_meV_per_atom": 135, "band_gap_eV": 3.23, "magnetic_order_without_4f_moments": "none"}, "notes_on_the_results": {"on_the_method": {"known_error": "In our tests on crystals other than halides to which it gave 4 to 6 eV, HSE06 missed 14 measured band gaps by 0.4 eV on average, nearly always too narrow, and 28 edges of absorption by as much, either way."}}, "run_times": {"this_property": ["Our DFT code, HSE06 single point with band energies (46 atoms, 12 k-points, bands at 6 k-points): 5.2 min on 16 vCPUs (AMD EPYC)."]}}